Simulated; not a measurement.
{"formula": "Ba3RhCu", "space_group": "P2_1/m", "property": "relaxed structure and formation energy", "method": {"name": "r²SCAN", "program": "dft", "known_error": "On alloys and other crystals with few anions or none in our tests, it missed measured formation enthalpies by 0.05 eV per atom and volumes by 1.5% on average. Its competing phases and elements may have used any of our builds. Put on one zero, their energies agreed within 0.13 meV per atom in nine of ten, but about one magnetic run in fifty ended in another state."}, "notes": ["The hull is built from a list of measured and predicted phases of these elements, in the same method. Most of those were relaxed by a learned potential and then loosely by DFT, which in a few left the potential's cell as it was.", "In our tests the cohesive energies of 22 transition metals missed by 0.4 eV per atom on average, and a compound carries its elements' errors in proportion.", "The states at the Fermi level are averaged over about 0.1 eV.", "A label such as Ba1 counts that element's sites, in the structure's order.", "The formation energy is relative to bcc Ba, fcc Rh and fcc Cu.", "Our list of phases has no other structure of this formula, so none was compared."], "values": {"formation_energy_eV_per_atom": -0.114, "energy_above_hull_meV_per_atom": 69, "cohesive_energy_eV_per_atom": 3.2, "band_gap_eV": 0.0, "states_at_fermi_level_per_eV_per_atom": 0.4, "unenhanced_sommerfeld_coefficient_mJ_per_K2_per_mol_of_atoms": 0.95, "density_g_per_cm3": 5.2, "volume_Å3_per_atom": 36.96, "magnetic_order": "none", "dimensions_of_bonding": 3, "is_polar": false, "nearest_neighbours_Å": {"Rh–Cu": 2.51, "Ba–Rh": 3.02, "Ba–Cu": 3.21}, "neighbours": {"Ba1": "3 Rh (2 at 3.02 and 1 at 3.72 Å), 2 Cu at 3.38 Å and 9 Ba at 4.04 to 4.34 Å", "Ba2": "3 Cu (2 at 3.21 and 1 at 3.63 Å), 2 Rh at 3.27 Å and 1 Ba at 3.78 Å", "Ba3": "2 Rh at 3.29 Å, 2 Cu at 3.47 Å and 9 Ba at 3.78 to 4.44 Å", "Rh": "1 Cu at 2.51 Å and 7 Ba (6 at 3.02 to 3.29 and 1 at 3.72 Å)", "Cu": "1 Rh at 2.51 Å and 7 Ba at 3.21 to 3.63 Å"}, "lowest_mixture_of_other_formulas": [{"formula": "Ba2RhCu", "space_group": "P6_3/mmc", "share_of_atoms": 0.457, "formation_energy_eV_per_atom": -0.206, "structure_is_from": "OQMD"}, {"formula": "Ba4Rh", "space_group": "P3_121", "share_of_atoms": 0.429, "formation_energy_eV_per_atom": -0.199, "structure_is_by_analogy": true}, {"formula": "BaCu3", "space_group": "R-3m", "share_of_atoms": 0.114, "formation_energy_eV_per_atom": -0.028, "structure_is_from": "Alexandria"}], "energy_above_that_mixture_meV_per_atom": 69}, "structure": {"cell": {"a": 7.528, "b": 4.339, "c": 11.595, "beta": 102.65}, "sites": [["Ba", "2e", 0.2217, 0.25, 0.0756], ["Ba", "2e", 0.2553, 0.25, 0.4278], ["Ba", "2e", 0.7748, 0.25, 0.2425], ["Rh", "2e", 0.906, 0.25, 0.7801], ["Cu", "2e", 0.5654, 0.25, 0.7158]], "relaxed_in": "r²SCAN", "before_relaxation": {"source": "a calculated one from the Alexandria database", "space_group": "P2_1/m", "cell": {"a": 7.564, "b": 4.402, "c": 11.565, "beta": 101.5}, "sites": [["Ba", "2e", 0.2232, 0.25, 0.0712], ["Ba", "2e", 0.2527, 0.25, 0.4296], ["Ba", "2e", 0.7698, 0.25, 0.2431], ["Rh", "2e", 0.9142, 0.25, 0.7768], ["Cu", "2e", 0.5703, 0.25, 0.7203]]}}, "notes_on_the_results": {"notes": ["DFT reaches this structure both by itself and after a learned potential has taken the relaxation's first steps. No distortion of lower symmetry was looked for, except any that an order of spins or orbitals brings, so the crystal may be unstable against one.", "No lower state came from starting with parallel spins."]}, "run_times": {"relaxation_and_ground_state": ["The learned potential PET-MAD, first guess at the structure, which DFT may not use (10 atoms): 18 s on 4 vCPUs (AMD EPYC).", "r²SCAN single point, 3 runs (10 atoms): from 15 s (96 k-points, light settings) to 40 s (24 k-points, spin-polarised) on 4 vCPUs (AMD EPYC), summing to 80 s.", "r²SCAN single point, 2 runs (10 atoms, 96 k-points, spin-polarised, light settings): 13 to 15 s each on 16 vCPUs (AMD EPYC).", "r²SCAN relaxation, 3 runs (10 atoms): from 9 s (36 k-points, 4 steps) to 23 s (120 k-points, 7 steps) on 16 vCPUs (AMD EPYC), summing to 49 s.", "r²SCAN single point with band energies (10 atoms, 140 k-points, bands at 204 k-points): 16 s on 16 vCPUs (AMD EPYC).", "Together these used 31 vCPU-minutes."]}}